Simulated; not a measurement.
{"formula": "C8H12N12", "space_group": "P2_1/c", "property": "spin–orbit splittings at the band edges", "method": {"name": "r²SCAN with spin–orbit coupling", "program": "dft", "known_error": "In our tests on 11 semiconductors with no atom heavier than tellurium, r²SCAN's split-off energies were typically 5% under the measured ones (in Carrier and Wei, arXiv:cond-mat/0403409), while its gaps are usually too narrow, and its spin splittings have had only one test against measurement (Sakano et al., arXiv:1205.3005)."}, "notes": ["The bands, and so the gap, were made self-consistent with spin–orbit coupling, with no atom moved.", "The crystal has an inversion, which with time reversal keeps every level twofold, so no band's spins are split.", "Coordinates of k are in the reciprocal axes of the conventional cell.", "The remaining notes are on the crystal's structure and ground state.", "In a crystal of molecules, the gap in r²SCAN+rVV10 was typically 35 to 45% narrower than by G₀W₀ in our tests."], "structure": {"cell": {"a": 8.57, "b": 7.904, "c": 9.912, "beta": 115.56}, "sites": [["C", "4e", 0.0546, 0.1762, 0.428], ["C", "4e", 0.3, 0.6172, 0.7449], ["C", "4e", 0.3235, 0.7312, 0.8718], ["C", "4e", 0.4514, 0.5282, 0.7438], ["H", "4e", 0.2402, 0.6903, 0.9237], ["H", "4e", 0.2849, 0.6396, 0.3322], ["H", "4e", 0.4127, 0.0544, 0.1468], ["H", "4e", 0.4576, 0.7316, 0.955], ["H", "4e", 0.4535, 0.1201, 0.7573], ["H", "4e", 0.5163, 0.0438, 0.3474], ["N", "4e", 0.0137, 0.6725, 0.6335], ["N", "4e", 0.0352, 0.5716, 0.0208], ["N", "4e", 0.0944, 0.0964, 0.8231], ["N", "4e", 0.1546, 0.5883, 0.6314], ["N", "4e", 0.2061, 0.1596, 0.4217], ["N", "4e", 0.226, 0.2001, 0.8568]], "relaxed_in": "r²SCAN+rVV10", "starting_structure": "a measured one from the Crystallography Open Database"}, "values": {"r²SCAN_gap_without_the_coupling_eV": 2.17, "r²SCAN_gap_with_the_coupling_eV": 2.17, "valence_top_at": "near k = (0, 0.33, 0)", "conduction_bottom_at": "zone-boundary point k = (0.5, 0, 0)", "valence_spin_splitting_meV": 0, "valence_spin_splitting_coefficient_α_eV_Å": 0, "conduction_spin_splitting_meV": 0, "conduction_spin_splitting_coefficient_α_eV_Å": 0}, "ground_state": {"method": "r²SCAN+rVV10", "program": "dft", "energy_above_hull_meV_per_atom": 395, "magnetic_order": "none"}, "notes_on_the_results": {"notes": ["Without the coupling, neither edge is a threefold level that lies clear of the other bands, so no split-off energy is given.", "The remaining notes are on the crystal's structure and ground state.", "Its volume ends 5% smaller than in the measured structure from which it began. The calculation leaves out thermal and zero-point expansion."]}, "run_times": {"this_property": ["r²SCAN single point, 2 runs (64 atoms): 7 s (16 k-points) and 16 s (72 k-points) on 16 vCPUs (AMD EPYC).", "r²SCAN single point with band energies, 2 runs (64 atoms, 16 k-points): 10 s (bands at 20 k-points) and 18 s (bands at 56 k-points) on 16 vCPUs (AMD EPYC).", "r²SCAN+SOC single point with band energies (64 atoms, 16 k-points, with a search for the band edges over many further k-points): 21 s on 16 vCPUs (AMD EPYC).", "Together these used 19 vCPU-minutes."]}}